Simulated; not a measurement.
{"formula": "YPt2ZnAl", "space_group": "I-4m2", "property": "relaxed structure and formation energy", "method": {"name": "r²SCAN", "program": "our DFT code", "known_error": "On alloys and other crystals with few anions or none in our tests, it missed measured formation enthalpies by 0.05 eV per atom and volumes by 1.5% on average. Its competing phases and elements may have used any of our builds. Put on one zero, their energies agreed within 0.13 meV per atom in nine of ten, but about one magnetic run in fifty ended in another state."}, "notes": ["A learned potential took the relaxation's first steps, and DFT finished it. No distortion of lower symmetry was looked for, except any that an order of spins or orbitals brings, so the crystal may be unstable against one.", "The values with spin–orbit coupling rest on a further run, with no atom moved. All the others leave it out. In our tests on six compounds, our DFT code and VASP differed by 0.01 eV per atom on average in the coupling's effect on the formation energy.", "The hull is built from a list of measured and predicted phases of these elements, in the same method. Most of those were relaxed by a learned potential and then loosely by DFT, which in a few left the potential's cell as it was.", "In our tests the cohesive energies of 22 transition metals missed by 0.4 eV per atom on average, and a compound carries its elements' errors in proportion.", "The states at the Fermi level are averaged over about 0.1 eV.", "The formation energy is relative to hcp Y (ferromagnetic in r²SCAN, unlike the real metal; the moments lower that metal by about 40 meV per Y atom), fcc Pt, hcp Zn and fcc Al.", "Our list of phases has no other structure of this formula, so none was compared."], "structure": {"cell": {"a": 3.899, "c": 11.983}, "sites": [["Y", "2a", 0, 0, 0], ["Pt", "4e", 0, 0, 0.3871], ["Zn", "2c", 0, 0.5, 0.25], ["Al", "2d", 0, 0.5, 0.75]], "relaxed_in": "r²SCAN", "before_relaxation": {"source": "a calculated one from the Alexandria database", "space_group": "I-4m2", "cell": {"a": 3.915, "c": 12.143}, "sites": [["Y", "2a", 0, 0, 0], ["Pt", "4e", 0, 0, 0.3878], ["Zn", "2c", 0, 0.5, 0.25], ["Al", "2d", 0, 0.5, 0.75]]}}, "values": {"formation_energy_eV_per_atom": -1.042, "energy_above_hull_meV_per_atom": 39, "cohesive_energy_eV_per_atom": 5.15, "band_gap_eV": 0.0, "states_at_fermi_level_per_eV_per_atom": 0.43, "unenhanced_sommerfeld_coefficient_mJ_per_K2_per_mol_of_atoms": 1.02, "density_g_per_cm3": 10.42, "volume_Å3_per_atom": 18.22, "magnetic_order": "none", "formation_energy_with_spin_orbit_eV_per_atom": -1.023, "band_gap_with_spin_orbit_eV": 0.0, "states_at_fermi_level_with_spin_orbit_per_eV_per_atom": 0.43, "dimensions_of_bonding": 3, "is_polar": false, "nearest_neighbours_Å": {"Pt–Al": 2.55, "Pt–Zn": 2.55, "Y–Pt": 3.07}, "neighbours": {"Y": "8 Pt at 3.07 Å, 4 Zn at 3.57 Å and 4 Al at 3.57 Å", "Pt": "2 Zn at 2.55 Å, 2 Al at 2.55 Å, 1 Pt at 2.71 Å and 4 Y at 3.07 Å", "Zn": "4 Pt at 2.55 Å, 4 Al at 2.76 Å and 4 Y at 3.57 Å", "Al": "4 Pt at 2.55 Å and 4 Zn at 2.76 Å"}, "shortest_distances_of_other_pairs_Å": {"Y–Y": 3.9, "Zn–Zn": 3.9, "Al–Al": 3.9}, "lowest_mixture_of_other_formulas": [{"formula": "YPt3Al2", "space_group": "P6_3/mmc", "share_of_atoms": 0.4, "formation_energy_eV_per_atom": -1.257, "structure_is_from": "OQMD"}, {"formula": "YPtZn", "space_group": "Pnma", "share_of_atoms": 0.333, "formation_energy_eV_per_atom": -1.04, "structure_is_by_analogy": true}, {"formula": "YPt2Zn4", "space_group": "P4_2/mnm", "share_of_atoms": 0.156, "formation_energy_eV_per_atom": -0.72, "structure_is_from": "Alexandria"}, {"formula": "Pt2Al3", "space_group": "P-3m1", "share_of_atoms": 0.111, "formation_energy_eV_per_atom": -1.083, "structure_is_from": "the Materials Project"}], "energy_above_that_mixture_meV_per_atom": 39}, "notes_on_the_results": {"notes": ["No lower state came from starting with parallel or opposed spins."]}, "run_times": {"relaxation_and_ground_state": ["The learned potential PET-MAD, first guess at the structure, which DFT may not use (5 atoms): 10 s on 4 vCPUs (AMD EPYC).", "Our DFT code, r²SCAN single point, 10 runs: from 7 s (5 atoms, 392 k-points, light settings) to 24 s (10 atoms, 200 k-points, spin-polarised, light settings) on 4 vCPUs, summing to 2.1 min.", "Our DFT code, r²SCAN single point (10 atoms, 288 k-points, spin-polarised, light settings): 17 s on 16 vCPUs (AMD EPYC).", "Our DFT code, r²SCAN relaxation, 2 runs (5 atoms): 17 s (400 k-points, 6 steps) and 22 s (972 k-points, 5 steps) on 4 vCPUs.", "Our DFT code, r²SCAN single point with band energies (5 atoms, 512 k-points, bands at 210 k-points): 17 s on 4 vCPUs (AMD EPYC).", "Our DFT code, r²SCAN single point with density of states (5 atoms, 243 k-points, 1,944-point k-mesh for the density of states): 14 s on 4 vCPUs (Intel Xeon).", "Our DFT code, r²SCAN+SOC single point with density of states (5 atoms, 243 k-points, 1,944-point k-mesh for the density of states): 13 s on 16 vCPUs (AMD EPYC).", "Together these used 22 vCPU-minutes."]}}